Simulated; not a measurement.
{"formula": "Nb5N6", "space_group": "P6_3/mcm", "property": "dilute substitutional solute", "of": {"solute": "Cu"}, "method": {"name": "r²SCAN supercell, relaxed in a fixed cell and corrected for its strain", "program": "dft", "known_error": "In pure non-magnetic metals, plain r²SCAN missed 22 measured heats of solution by 0.13 eV on average and up to 0.5, 32 changes of volume by 0.6 Å³ and up to 3.8, with transition metals' the worst, and 18 bindings with a vacancy by 0.07 eV and up to 0.2, and all three heats at saturation were 0.3 to 0.7 eV too high; no compound was checked."}, "notes": ["One atom of Cu took the place of one of Nb or N in a supercell of 88 atoms that repeats every 10.4 Å, and the atoms were relaxed in the fixed cell. Each of three unlike sites was calculated.", "No site between the atoms was calculated. Each relaxation kept its starting symmetry, so a lower form with less would have been missed. Zero-point motion and the entropy of vibrations are left out.", "An element's sites are numbered in the order in which the structure lists them."], "values": {"replaces": "Nb", "site": ["Nb", "4d", "1/3", "2/3", 0], "heat_of_solution_from_its_element_eV": 0.66, "chemical_potential_of_the_replaced_atom_for_that_heat_from_its_element_eV": -1.92, "heat_of_solution_at_saturation_eV": 0.66, "change_of_volume_Å3_per_solute_atom": -1.1}, "structure": {"cell": {"a": 5.21, "c": 10.405}, "sites": [["Nb", "4d", "1/3", "2/3", 0], ["Nb", "6g", 0.3244, 0, 0.25], ["N", "12k", 0.3414, 0, 0.6221]], "relaxed_in": "r²SCAN", "starting_structure": "a measured one from the Crystallography Open Database"}, "ground_state": {"method": "r²SCAN", "program": "dft", "energy_above_hull_meV_per_atom": 0, "magnetic_order": "none"}, "notes_on_the_results": {"notes": ["Its heat of solution on Nb1 is 0.66 eV, counted from fcc Cu (space group Fm-3m). By these energies the host can't form from its gas at 1000 K and 1 bar, so that is in the growth that needs the least of it, with a chemical potential, counted from the element at 0 K, of −1.92 eV for Nb, in equilibrium with solid NbN (structure by analogy). It would be 2.45 eV on Nb2 and 2.62 eV on N. None of the compounds of Cu that were calculated would form first in that growth, so the heat at saturation is the same. The higher that is, the less dissolves.", "Relaxing moves the nearest atoms: 6 N by 0.05 Å outwards on average. By the cell's stress and the host's bulk modulus, each atom of Cu would shrink the crystal by 1.1 Å³, or 10% of a mean atom's volume. The Cu has next to no moment."]}, "run_times": {"this_property": ["Choice of a supercell: 2 s on 16 vCPUs (AMD EPYC).", "r²SCAN single point (22 atoms, 864 k-points): 47 s on 4 vCPUs (Intel Xeon Platinum 8488C).", "r²SCAN single point, 8 runs: from 14 s (22 atoms, 864 k-points) to 7.7 min (88 atoms, 6×6×6 k-mesh) on 16 vCPUs (AMD EPYC), summing to 26 min.", "r²SCAN relaxation in a fixed cell, 6 runs (88 atoms, 3×3×3 k-mesh): from 56 s (5 steps) to 4.7 min (16 steps) on 16 vCPUs (AMD EPYC), summing to 13 min.", "Together these used 10 vCPU-hours.", "Its runs, timed or not, include those on the perfect crystal, but not any shared ones behind its elements' energies and its competing phases."]}}